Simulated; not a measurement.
{"formula": "Y4NiAu3", "space_group": "Pmm2", "property": "orbital make-up of the electronic states", "method": {"name": "r²SCAN, with Löwdin's projections of the states", "program": "our DFT code", "known_error": "In our tests on 61 crystals, our DFT code and VASP agreed within 0.05 eV on a centre and 1 point on a share nine times in ten, but another choice of orbitals often changes a share by 10 to 60% of itself, and typically moves a centre by 0.1 eV, or by 0.3 for an early metal's d and 0.7 for a metal's p."}, "notes": ["Our DFT code projects the states on free atoms' orbitals, made orthogonal by Löwdin's method, and our own script averages over energy, so counts and shares are approximate.", "A shell's centre is the mean energy of the middle 80% of its filled states, over all its element's atoms, and its marks are the means around their 10% and 90% points. Its count includes its share of the bonds, so a formally empty shell has one too.", "Energies are from the Fermi level, and states are counted down to −12 eV, or −17 for Y 4d. A shell may have gaps between its marks, so its centre is a mean and needn't be a level. Weight in a distant band can pull a mark far out, and the centre too.", "Densities of states are of both spins, and are converged to about 5%, except beside narrow peaks and in dips. Those at the Fermi level are averaged over about 0.1 eV, so beside a steep edge they take in its tail.", "The rest of the states lies in shells that aren't named, such as most elements' outer s, or in no orbital, as between the atoms. Most metals' empty p shells aren't projected on, so their neighbours' counts and shares take in part of that weight.", "The d shell of Y is wide enough to take in part of the neighbours' states, so its weight in the filled states and at the Fermi level can be too high.", "These states are calculated without spin–orbit coupling, which would split Au 5d."], "structure": {"cell": {"a": 3.764, "b": 4.58, "c": 10.643}, "sites": [["Y", "1a", 0, 0, 0], ["Y", "1b", 0, 0.5, 0.2926], ["Y", "1c", 0.5, 0, 0.5242], ["Y", "1d", 0.5, 0.5, 0.7869], ["Ni", "1a", 0, 0, 0.7304], ["Au", "1b", 0, 0.5, 0.574], ["Au", "1c", 0.5, 0, 0.2399], ["Au", "1d", 0.5, 0.5, 0.0635]], "relaxed_in": "r²SCAN", "starting_structure": "a calculated one from the Alexandria database"}, "values": {"filled_shells": {"Y 4d": {"electrons_per_atom": 2.1, "centre_eV": -2.25, "lower_mark_eV": -5.7, "upper_mark_eV": -0.3}, "Ni 3d": {"electrons_per_atom": 8.9, "centre_eV": -1.67, "lower_mark_eV": -2.1, "upper_mark_eV": -1.2}, "Au 5d": {"electrons_per_atom": 9.5, "centre_eV": -5.28, "lower_mark_eV": -6.0, "upper_mark_eV": -4.3}}, "states_at_the_fermi_level_per_eV_per_atom": 0.63, "mean_states_per_eV_per_atom_in_ranges_from_the_fermi_level": {"−1.5 to 0 eV": 0.65, "−0.3 to 0 eV": 0.57, "0 to 0.3 eV": 0.7, "0 to 1.5 eV": 0.83}, "shares_at_the_fermi_level_percent": {"Y 4d": 67, "Ni 3d": 5, "Au 5d": 3, "the rest": 26}, "states_at_the_fermi_level_per_eV_per_atom_of_its_element": {"Y 4d": 0.84, "Ni 3d": 0.23, "Au 5d": 0.043}}, "ground_state": {"method": "r²SCAN", "program": "our DFT code", "energy_above_hull_meV_per_atom": 13, "magnetic_order": "none"}, "notes_on_the_results": {"notes": ["Within 1.5 eV of the Fermi level the density of states, per eV and atom and averaged over about 0.1 eV, is highest (1.79) at the lower end of that range. Within 1.5 eV of the Fermi level it is lowest (0.49) at −1.25 eV."]}, "run_times": {"this_property": ["Our DFT code, r²SCAN single point with density of states (8 atoms, 320 k-points, 1,764-point k-mesh for the density of states): 43 s on 16 vCPUs (AMD EPYC)."]}}